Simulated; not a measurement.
{"series": "HfO2 with n Ti on cation sites, in a cell of 32 formula units, stress-free", "what_changes": "the number n", "about": "These values are gathered from the members' own records, and the series may have further members that aren't given here. A pair of members is compared in the methods that have both. The methods disagree on it if two put it in opposite orders, each by more than any stated margin, and it's otherwise too close to tell if one is within that margin. Signs are counted likewise. A percentage is null where the mean size is within the margin. Agreement between methods doesn't show that they're right.", "quantities": [{"quantity": "the monoclinic (P2₁/c) phase's energy over the polar phase's, in meV per formula unit", "methods_and_checks": ["DFT, from structures that the learned potential PET-MAD proposed. Each semilocal functional has its own relaxations, and any other method is a single point on those of r²SCAN+rVV10. The nearest checks against measurements follow, for r²SCAN+rVV10. The tetragonal phase's energy over the monoclinic's at 0 K, against the heats of that change in hot HfO2 and ZrO2: 28% too high on 2 values (mark 30%); the change is 98% off. This missed our marks. Whether the dopants with which one lab found a high remanent polarisation (Y, La, Sr, Ba, Nd, Sm and Er) favour polar over monoclinic HfO2, at 6.25%, more than those with a low one (Al, Ga, In, Mg, Co and Ni): 42 of 42 pairs go the right way. This met our marks. The order within either group wasn't tested. Which way HfO2's phases move with more Y, Sr, Ba, Mg or Ce, against experiment: 5 of 6 go the right way. This met our marks. The wrong one is Mg's."], "members": [{"member": "n = 0 (Hf32O64)", "r²SCAN+rVV10": -44.2, "r²SCAN": -61.7, "PBEsol": -60.8, "LDA": -49.6, "HSE06": -69.3, "RPA@r²SCAN": -45.1}, {"member": "n = 1 (Hf31TiO64)", "r²SCAN+rVV10": -46.2, "r²SCAN": -63.4, "PBEsol": -62.7, "LDA": -51.7}, {"member": "n = 2 (Hf30Ti2O64)", "r²SCAN+rVV10": -48.3, "r²SCAN": -65.3, "PBEsol": -64.9, "LDA": -54.0, "HSE06": -73.5}, {"member": "n = 3 (Hf29Ti3O64)", "r²SCAN+rVV10": -49.4, "PBEsol": -66.1, "LDA": -55.9, "HSE06": -72.9}, {"member": "n = 4 (Hf28Ti4O64)", "r²SCAN+rVV10": -51.5, "r²SCAN": -67.5, "PBEsol": -68.1, "LDA": -57.6, "HSE06": -75.7}, {"member": "n = 6 (Hf26Ti6O64)", "r²SCAN+rVV10": -59.0, "r²SCAN": -74.4, "PBEsol": -75.7, "LDA": -65.4, "HSE06": -84.1}, {"member": "n = 8 (Hf24Ti8O64)", "note": "The polar phase isn't kept in r²SCAN.", "r²SCAN+rVV10": -65.0, "PBEsol": -81.2, "LDA": -70.9, "HSE06": -90.4}, {"member": "n = 12 (Hf20Ti12O64)", "note": "No value, as the polar phase relaxed to a structure nearer to the Pbcn phase."}]}, {"quantity": "the tetragonal (P4₂/nmc) phase's energy over the polar phase's, in meV per formula unit", "methods_and_checks": ["DFT, from structures that the learned potential PET-MAD proposed. Each semilocal functional has its own relaxations, and any other method is a single point on those of r²SCAN+rVV10. The nearest checks against measurements follow, for r²SCAN+rVV10. The tetragonal phase's energy over the monoclinic's at 0 K, against the heats of that change in hot HfO2 and ZrO2: 28% too high on 2 values (mark 30%); the change is 98% off. This missed our marks. Whether the dopants with which one lab found a high remanent polarisation (Y, La, Sr, Ba, Nd, Sm and Er) favour polar over monoclinic HfO2, at 6.25%, more than those with a low one (Al, Ga, In, Mg, Co and Ni): 42 of 42 pairs go the right way. This met our marks. The order within either group wasn't tested. Which way HfO2's phases move with more Y, Sr, Ba, Mg or Ce, against experiment: 5 of 6 go the right way. This met our marks. The wrong one is Mg's."], "members": [{"member": "n = 0 (Hf32O64)", "r²SCAN+rVV10": 81.3, "r²SCAN": 82.7, "PBEsol": 75.3, "LDA": 68.3, "HSE06": 77.2, "RPA@r²SCAN": 74.4}, {"member": "n = 1 (Hf31TiO64)", "r²SCAN+rVV10": 72.8, "r²SCAN": 72.9, "PBEsol": 67.8, "LDA": 62.7, "HSE06": 66.6}, {"member": "n = 2 (Hf30Ti2O64)", "r²SCAN+rVV10": 62.0, "r²SCAN": 59.0, "PBEsol": 57.5, "LDA": 58.7, "HSE06": 51.6}, {"member": "n = 3 (Hf29Ti3O64)", "note": "Its own record lists a doubt. The cell that is listed as tetragonal is so only on average. It has distorted with the cell's own period, and only 69% of the Hf and Zr that could have eight bonds keep them. An undistorted tetragonal phase would lie higher.", "r²SCAN+rVV10": 45.7, "r²SCAN": 41.6, "PBEsol": 42.5, "LDA": 45.7, "HSE06": 33.7}, {"member": "n = 4 (Hf28Ti4O64)", "note": "Its own record lists a doubt. The cell that is listed as tetragonal is so only on average. It has distorted with the cell's own period, and only 61% of the Hf and Zr that could have eight bonds keep them. An undistorted tetragonal phase would lie higher.", "r²SCAN+rVV10": 40.6, "r²SCAN": 33.6, "PBEsol": 37.6, "LDA": 40.4, "HSE06": 24.9}, {"member": "n = 6 (Hf26Ti6O64)", "note": "Its own record lists a doubt. The cell that is listed as tetragonal is so only on average. It has distorted with the cell's own period, and only 50% of the Hf and Zr that could have eight bonds keep them. An undistorted tetragonal phase would lie higher.", "r²SCAN+rVV10": 29.0, "r²SCAN": 17.6, "PBEsol": 26.4, "LDA": 35.3, "HSE06": 9.9}, {"member": "n = 8 (Hf24Ti8O64)", "note": "No value, as the tetragonal phase relaxed to a structure nearer to the polar phase."}, {"member": "n = 12 (Hf20Ti12O64)", "note": "No value, as the polar phase relaxed to a structure nearer to the Pbcn phase."}], "agreement": {"margin": 2.0, "all methods": {"on_each_member's_sign": {"agree": 6, "disagree": 0}, "on_each_pair's_order": {"agree": 15, "disagree": 0}}, "r²SCAN against r²SCAN+rVV10": {"on_each_member's_sign": {"agree": 6, "disagree": 0}, "on_each_pair's_order": {"agree": 15, "disagree": 0}, "mean_difference": -4.0, "mean_absolute_difference_as_percent_of_the_mean_size": 8.1, "mean_absolute_difference_in_changes_between_members_as_percent_of_their_mean_size": 23.1}, "PBEsol against r²SCAN+rVV10": {"on_each_member's_sign": {"agree": 6, "disagree": 0}, "on_each_pair's_order": {"agree": 15, "disagree": 0}, "mean_difference": -4.05, "mean_absolute_difference_as_percent_of_the_mean_size": 7.3, "mean_absolute_difference_in_changes_between_members_as_percent_of_their_mean_size": 6.5}, "LDA against r²SCAN+rVV10": {"on_each_member's_sign": {"agree": 6, "disagree": 0}, "on_each_pair's_order": {"agree": 15, "disagree": 0}, "mean_difference": -3.38, "mean_absolute_difference_as_percent_of_the_mean_size": 9.9, "mean_absolute_difference_in_changes_between_members_as_percent_of_their_mean_size": 34.7}, "HSE06 against r²SCAN+rVV10": {"on_each_member's_sign": {"agree": 6, "disagree": 0}, "on_each_pair's_order": {"agree": 15, "disagree": 0}, "mean_difference": -11.2, "mean_absolute_difference_as_percent_of_the_mean_size": 20.4, "mean_absolute_difference_in_changes_between_members_as_percent_of_their_mean_size": 28.1}}}, {"quantity": "the polar phase's gap, in eV", "methods_and_checks": ["DFT, from structures that the learned potential PET-MAD proposed. Each semilocal functional has its own relaxations, and any other method is a single point on those of r²SCAN+rVV10. The gap counts a defect's level. The nearest checks against measurements follow. The HSE06 gap, against a film of Hf0.5Zr0.5O2: 6% too high on 1 value (mark 10%). This met our marks."], "members": [{"member": "n = 0 (Hf32O64)", "r²SCAN+rVV10": 4.98, "r²SCAN": 4.98, "PBEsol": 4.38, "LDA": 4.37, "HSE06": 6.14, "G₀W₀@r²SCAN": 6.47}, {"member": "n = 1 (Hf31TiO64)", "r²SCAN+rVV10": 3.39, "r²SCAN": 3.39, "PBEsol": 3.02, "LDA": 3.04, "HSE06": 4.69}, {"member": "n = 2 (Hf30Ti2O64)", "r²SCAN+rVV10": 3.38, "r²SCAN": 3.38, "PBEsol": 3.0, "LDA": 3.02, "HSE06": 4.68}, {"member": "n = 3 (Hf29Ti3O64)", "r²SCAN+rVV10": 3.36, "r²SCAN": 3.4, "PBEsol": 2.98, "LDA": 2.99, "HSE06": 4.65}, {"member": "n = 4 (Hf28Ti4O64)", "r²SCAN+rVV10": 3.3, "r²SCAN": 3.3, "PBEsol": 2.92, "LDA": 2.95, "HSE06": 4.59}, {"member": "n = 6 (Hf26Ti6O64)", "r²SCAN+rVV10": 3.1, "r²SCAN": 3.14, "PBEsol": 2.72, "LDA": 2.7, "HSE06": 4.35}, {"member": "n = 8 (Hf24Ti8O64)", "note": "The polar phase isn't kept in r²SCAN.", "r²SCAN+rVV10": 3.05, "PBEsol": 2.68, "LDA": 2.67, "HSE06": 4.3}, {"member": "n = 12 (Hf20Ti12O64)", "note": "No value, as the polar phase relaxed to a structure nearer to the Pbcn phase."}], "agreement": {"margin": 0.03, "all methods": {"on_each_member's_sign": {"agree": 7, "disagree": 0}, "on_each_pair's_order": {"agree": 17, "disagree": 0, "too_close_to_tell": 4}}, "PBEsol against r²SCAN+rVV10": {"on_each_member's_sign": {"agree": 7, "disagree": 0}, "on_each_pair's_order": {"agree": 18, "disagree": 0, "too_close_to_tell": 3}, "mean_difference": -0.409, "mean_absolute_difference_as_percent_of_the_mean_size": 11.6, "mean_absolute_difference_in_changes_between_members_as_percent_of_their_mean_size": 11.0}, "LDA against r²SCAN+rVV10": {"on_each_member's_sign": {"agree": 7, "disagree": 0}, "on_each_pair's_order": {"agree": 17, "disagree": 0, "too_close_to_tell": 4}, "mean_difference": -0.403, "mean_absolute_difference_as_percent_of_the_mean_size": 11.5, "mean_absolute_difference_in_changes_between_members_as_percent_of_their_mean_size": 14.0}, "HSE06 against r²SCAN+rVV10": {"on_each_member's_sign": {"agree": 7, "disagree": 0}, "on_each_pair's_order": {"agree": 18, "disagree": 0, "too_close_to_tell": 3}, "mean_difference": 1.26, "mean_absolute_difference_as_percent_of_the_mean_size": 36.0, "mean_absolute_difference_in_changes_between_members_as_percent_of_their_mean_size": 8.7}, "r²SCAN against r²SCAN+rVV10": {"on_each_member's_sign": {"agree": 6, "disagree": 0}, "on_each_pair's_order": {"agree": 12, "disagree": 0, "too_close_to_tell": 3}, "mean_difference": 0.0133, "mean_absolute_difference_as_percent_of_the_mean_size": 0.4, "mean_absolute_difference_in_changes_between_members_as_percent_of_their_mean_size": 3.3}}}, {"quantity": "the barrier to uniform reversal by the tetragonal structure, in meV per formula unit", "methods_and_checks": ["DFT, from structures that the learned potential PET-MAD proposed. Each semilocal functional has its own relaxations, and any other method is a single point on those of r²SCAN+rVV10. A barrier is its top over the starting state, so it leaves out the larger climb from any lower structure on the way. Barriers have no measured values. The nearest checks against measurements follow, for r²SCAN+rVV10. The steepest slope of a uniform reversal's energy against its polarisation, on the route where it's least, against the coercive fields along c of (111) HfO2 films with Ce, Y or Zr: 7.7 times as large on 5 values (mark 50%). This missed our marks. Films switch by nuclei and moving walls."], "members": [{"member": "n = 0 (Hf32O64)", "r²SCAN+rVV10": 85.6, "r²SCAN": 84.6, "PBEsol": 79.8, "LDA": 78.9, "HSE06": 80.2, "RPA@r²SCAN": 83.9}, {"member": "n = 1 (Hf31TiO64)", "r²SCAN+rVV10": 78.0, "r²SCAN": 75.5, "PBEsol": 73.0, "LDA": 74.3, "HSE06": 70.5}, {"member": "n = 2 (Hf30Ti2O64)", "r²SCAN+rVV10": 77.6, "r²SCAN": 73.4, "PBEsol": 73.0, "LDA": 76.5, "HSE06": 68.0}, {"member": "n = 3 (Hf29Ti3O64)", "r²SCAN+rVV10": 67.8, "r²SCAN": 62.7, "PBEsol": 64.1, "LDA": 69.6, "HSE06": 57.8}, {"member": "n = 4 (Hf28Ti4O64)", "r²SCAN": 60.5, "PBEsol": 64.5, "LDA": 70.1, "HSE06": 56.3}, {"member": "n = 6 (Hf26Ti6O64)", "r²SCAN+rVV10": 61.5, "r²SCAN": 51.5, "PBEsol": 59.1, "LDA": 68.2, "HSE06": 48.3}, {"member": "n = 8 (Hf24Ti8O64)", "note": "The polar phase isn't kept in r²SCAN.", "r²SCAN+rVV10": 51.4, "PBEsol": 50.2, "LDA": 64.2, "HSE06": 32.6}, {"member": "n = 12 (Hf20Ti12O64)", "note": "No value, as the polar phase relaxed to a structure nearer to the Pbcn phase."}]}, {"quantity": "the barrier to uniform reversal across the cation planes, in meV per formula unit", "methods_and_checks": ["DFT, from structures that the learned potential PET-MAD proposed. Each semilocal functional has its own relaxations, and any other method is a single point on those of r²SCAN+rVV10. A barrier is its top over the starting state, so it leaves out the larger climb from any lower structure on the way. Barriers have no measured values. The nearest checks against measurements follow, for r²SCAN+rVV10. The steepest slope of a uniform reversal's energy against its polarisation, on the route where it's least, against the coercive fields along c of (111) HfO2 films with Ce, Y or Zr: 7.7 times as large on 5 values (mark 50%). This missed our marks. Films switch by nuclei and moving walls."], "members": [{"member": "n = 0 (Hf32O64)", "r²SCAN+rVV10": 167.7, "r²SCAN": 182.0, "PBEsol": 170.5, "LDA": 166.2, "HSE06": 200.1, "RPA@r²SCAN": 180.2}, {"member": "n = 1 (Hf31TiO64)", "r²SCAN+rVV10": 160.2, "r²SCAN": 174.0, "PBEsol": 162.5, "LDA": 158.6, "HSE06": 190.9}, {"member": "n = 2 (Hf30Ti2O64)", "r²SCAN+rVV10": 152.5, "r²SCAN": 166.0, "PBEsol": 153.3, "LDA": 149.2, "HSE06": 181.4}, {"member": "n = 3 (Hf29Ti3O64)", "r²SCAN+rVV10": 146.6, "r²SCAN": 161.2, "PBEsol": 147.0, "LDA": 142.8, "HSE06": 175.9}, {"member": "n = 4 (Hf28Ti4O64)", "r²SCAN+rVV10": 134.8, "r²SCAN": 147.5, "PBEsol": 134.7, "LDA": 131.8, "HSE06": 160.7}, {"member": "n = 6 (Hf26Ti6O64)", "r²SCAN+rVV10": 120.3, "r²SCAN": 134.7, "PBEsol": 119.1, "LDA": 115.7, "HSE06": 145.1}, {"member": "n = 8 (Hf24Ti8O64)", "note": "The polar phase isn't kept in r²SCAN.", "r²SCAN+rVV10": 119.2, "PBEsol": 118.5, "LDA": 116.4, "HSE06": 143.0}, {"member": "n = 12 (Hf20Ti12O64)", "note": "No value, as the polar phase relaxed to a structure nearer to the Pbcn phase."}], "agreement": {"margin": 2.0, "all methods": {"on_each_member's_sign": {"agree": 7, "disagree": 0}, "on_each_pair's_order": {"agree": 20, "disagree": 0, "too_close_to_tell": 1}}, "PBEsol against r²SCAN+rVV10": {"on_each_member's_sign": {"agree": 7, "disagree": 0}, "on_each_pair's_order": {"agree": 20, "disagree": 0, "too_close_to_tell": 1}, "mean_difference": 0.614, "mean_absolute_difference_as_percent_of_the_mean_size": 0.8, "mean_absolute_difference_in_changes_between_members_as_percent_of_their_mean_size": 7.8}, "LDA against r²SCAN+rVV10": {"on_each_member's_sign": {"agree": 7, "disagree": 0}, "on_each_pair's_order": {"agree": 20, "disagree": 0, "too_close_to_tell": 1}, "mean_difference": -2.94, "mean_absolute_difference_as_percent_of_the_mean_size": 2.1, "mean_absolute_difference_in_changes_between_members_as_percent_of_their_mean_size": 5.8}, "HSE06 against r²SCAN+rVV10": {"on_each_member's_sign": {"agree": 7, "disagree": 0}, "on_each_pair's_order": {"agree": 20, "disagree": 0, "too_close_to_tell": 1}, "mean_difference": 28.0, "mean_absolute_difference_as_percent_of_the_mean_size": 19.6, "mean_absolute_difference_in_changes_between_members_as_percent_of_their_mean_size": 16.9}, "r²SCAN against r²SCAN+rVV10": {"on_each_member's_sign": {"agree": 6, "disagree": 0}, "on_each_pair's_order": {"agree": 15, "disagree": 0}, "mean_difference": 13.9, "mean_absolute_difference_as_percent_of_the_mean_size": 9.4, "mean_absolute_difference_in_changes_between_members_as_percent_of_their_mean_size": 4.0}}}, {"quantity": "the barrier on the lowest free path found, in meV per formula unit", "methods_and_checks": ["DFT, from structures that the learned potential PET-MAD proposed. Each semilocal functional has its own relaxations, and any other method is a single point on those of r²SCAN+rVV10. A barrier is its top over the starting state, so it leaves out the larger climb from any lower structure on the way. On a free path the rows of atoms needn't reverse in step, so its barrier depends on the cell's size. The main method is r²SCAN+rVV10. The other methods have only the saddle that is highest in the main one. Barriers have no measured values. The nearest checks against measurements follow, for r²SCAN+rVV10. The steepest slope of a uniform reversal's energy against its polarisation, on the route where it's least, against the coercive fields along c of (111) HfO2 films with Ce, Y or Zr: 7.7 times as large on 5 values (mark 50%). This missed our marks. Films switch by nuclei and moving walls."], "members": [{"member": "n = 0 (Hf32O64)", "r²SCAN+rVV10": 60.9, "r²SCAN": 65.4, "PBEsol": 60.0, "LDA": 59.7}, {"member": "n = 1 (Hf31TiO64)", "r²SCAN+rVV10": 60.2, "PBEsol": 59.0, "LDA": 58.3}, {"member": "n = 2 (Hf30Ti2O64)", "r²SCAN+rVV10": 58.1, "PBEsol": 56.5, "LDA": 55.5}, {"member": "n = 3 (Hf29Ti3O64)", "note": "Its own record lists a doubt. On the free path HSE06 has only a point at the r²SCAN+rVV10 top, and is much lower there. Its own top may lie elsewhere on that path and be higher. The free path's top lies at 0.94 eV a cell in PET-MAD and 1.73 in r²SCAN+rVV10, where an atom has moved 0.11 Å from the path. So the search is a poor guide here, and it wasn't tested that this saddle still joins the two states.", "r²SCAN+rVV10": 53.8, "r²SCAN": 29.9, "PBEsol": 54.3, "LDA": 52.5, "HSE06": 9.9}, {"member": "n = 4 (Hf28Ti4O64)", "note": "Its own record lists a doubt. The structure found as the free path's top lies no higher than an end of its path in HSE06 (-2.5 meV per formula unit), so it's no top there, and isn't given as a barrier. The free path's top lies at 0.58 eV a cell in PET-MAD and 1.39 in r²SCAN+rVV10, where an atom has moved 0.14 Å from the path. So the search is a poor guide here, and it wasn't tested that this saddle still joins the two states.", "r²SCAN+rVV10": 43.3, "r²SCAN": 19.0, "PBEsol": 44.5, "LDA": 47.7}, {"member": "n = 6 (Hf26Ti6O64)", "note": "Its own record lists a doubt. The structure found as the free path's top lies no higher than an end of its path in HSE06 (-14.3 meV per formula unit), so it's no top there, and isn't given as a barrier. The free path's top lies at 0.26 eV a cell in PET-MAD and 0.94 in r²SCAN+rVV10, where an atom has moved 0.08 Å from the path. So the search is a poor guide here, and it wasn't tested that this saddle still joins the two states.", "r²SCAN+rVV10": 29.3, "r²SCAN": 8.3, "PBEsol": 31.8, "LDA": 72.7}, {"member": "n = 8 (Hf24Ti8O64)", "note": "No value, for a reason that its own record gives."}, {"member": "n = 12 (Hf20Ti12O64)", "note": "No value, as the polar phase relaxed to a structure nearer to the Pbcn phase."}]}, {"quantity": "the polarisation that reverses by the tetragonal structure, in μC/cm²", "methods_and_checks": ["DFT, from structures that the learned potential PET-MAD proposed. Each semilocal functional has its own relaxations, and any other method is a single point on those of r²SCAN+rVV10. The nearest checks against measurements follow, for r²SCAN+rVV10. The polarisation by the tetragonal route, against spontaneous ones inferred from Y-doped HfO2 films: 12% off on 3 values (mark 20%). This met our marks. That polarisation, against √3 times the remanent one of (111) HfO2 films with Ce, Y or Zr: 2.1 times as large on 5 values (mark 20%); the changes are 46% off; 2 of 2 go the right way. This missed our marks. A remanent value counts only the part of a film that is polar and switches."], "members": [{"member": "n = 0 (Hf32O64)", "r²SCAN+rVV10": 53.9, "r²SCAN": 52.2, "PBEsol": 54.4, "LDA": 56.9}, {"member": "n = 1 (Hf31TiO64)", "r²SCAN+rVV10": 54.1, "r²SCAN": 51.8, "PBEsol": 54.5, "LDA": 57.2}, {"member": "n = 2 (Hf30Ti2O64)", "r²SCAN+rVV10": 54.2, "r²SCAN": 51.5, "PBEsol": 54.6, "LDA": 57.6}, {"member": "n = 3 (Hf29Ti3O64)", "r²SCAN+rVV10": 53.2, "r²SCAN": 49.4, "PBEsol": 53.7, "LDA": 57.6}, {"member": "n = 4 (Hf28Ti4O64)", "r²SCAN+rVV10": 54.6, "r²SCAN": 51.1, "PBEsol": 55.2, "LDA": 58.6}, {"member": "n = 6 (Hf26Ti6O64)", "r²SCAN+rVV10": 53.4, "r²SCAN": 47.5, "PBEsol": 54.3, "LDA": 59.0}, {"member": "n = 8 (Hf24Ti8O64)", "note": "The polar phase isn't kept in r²SCAN.", "r²SCAN+rVV10": 53.2, "PBEsol": 54.5, "LDA": 59.6}, {"member": "n = 12 (Hf20Ti12O64)", "note": "No value, as the polar phase relaxed to a structure nearer to the Pbcn phase."}], "agreement": {"margin": 0.3, "all methods": {"on_each_member's_sign": {"agree": 7, "disagree": 0}, "on_each_pair's_order": {"agree": 1, "disagree": 15, "too_close_to_tell": 5}}, "PBEsol against r²SCAN+rVV10": {"on_each_member's_sign": {"agree": 7, "disagree": 0}, "on_each_pair's_order": {"agree": 9, "disagree": 0, "too_close_to_tell": 12}, "mean_difference": 0.657, "mean_absolute_difference_as_percent_of_the_mean_size": 1.2, "mean_absolute_difference_in_changes_between_members_as_percent_of_their_mean_size": 55.1}, "LDA against r²SCAN+rVV10": {"on_each_member's_sign": {"agree": 7, "disagree": 0}, "on_each_pair's_order": {"agree": 4, "disagree": 10, "too_close_to_tell": 7}, "mean_difference": 4.27, "mean_absolute_difference_as_percent_of_the_mean_size": 7.9, "mean_absolute_difference_in_changes_between_members_as_percent_of_their_mean_size": 234.8}, "r²SCAN against r²SCAN+rVV10": {"on_each_member's_sign": {"agree": 6, "disagree": 0}, "on_each_pair's_order": {"agree": 8, "disagree": 3, "too_close_to_tell": 4}, "mean_difference": -3.32, "mean_absolute_difference_as_percent_of_the_mean_size": 6.2, "mean_absolute_difference_in_changes_between_members_as_percent_of_their_mean_size": 274.0}}}, {"quantity": "the polarisation that reverses across the cation planes, in μC/cm²", "methods_and_checks": ["DFT, from structures that the learned potential PET-MAD proposed. Each semilocal functional has its own relaxations, and any other method is a single point on those of r²SCAN+rVV10. The nearest checks against measurements follow, for r²SCAN+rVV10. The polarisation by the tetragonal route, against spontaneous ones inferred from Y-doped HfO2 films: 12% off on 3 values (mark 20%). This met our marks. That polarisation, against √3 times the remanent one of (111) HfO2 films with Ce, Y or Zr: 2.1 times as large on 5 values (mark 20%); the changes are 46% off; 2 of 2 go the right way. This missed our marks. A remanent value counts only the part of a film that is polar and switches."], "members": [{"member": "n = 0 (Hf32O64)", "r²SCAN+rVV10": 68.2, "r²SCAN": 69.3, "PBEsol": 67.7, "LDA": 67.4}, {"member": "n = 1 (Hf31TiO64)", "r²SCAN+rVV10": 68.3, "r²SCAN": 69.9, "PBEsol": 68.0, "LDA": 67.4}, {"member": "n = 2 (Hf30Ti2O64)", "r²SCAN+rVV10": 68.7, "PBEsol": 68.3, "LDA": 67.5}, {"member": "n = 3 (Hf29Ti3O64)", "r²SCAN+rVV10": 70.5, "r²SCAN": 73.8, "PBEsol": 70.0, "LDA": 68.1}, {"member": "n = 4 (Hf28Ti4O64)", "r²SCAN+rVV10": 69.5, "r²SCAN": 72.4, "PBEsol": 69.0, "LDA": 67.6}, {"member": "n = 6 (Hf26Ti6O64)", "r²SCAN": 75.2, "PBEsol": 69.9, "LDA": 67.7}, {"member": "n = 8 (Hf24Ti8O64)", "note": "The polar phase isn't kept in r²SCAN.", "PBEsol": 70.4, "LDA": 67.8}, {"member": "n = 12 (Hf20Ti12O64)", "note": "No value, as the polar phase relaxed to a structure nearer to the Pbcn phase."}]}]}